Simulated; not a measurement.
{"formula": "NaF", "space_group": "Fm-3m", "property": "the gap in a hybrid made for molecules, with unscreened exchange at long range", "method": {"name": "a long-range corrected hybrid, starting from the crystal as relaxed in r²SCAN", "program": "dft", "settings": {"hybrid": "CAM-B3LYP"}, "run_in": "CAM-B3LYP", "as_run": ["The DFT code calculated the crystal as relaxed in r²SCAN, with no atom moved, in CAM-B3LYP, which has 19% exact exchange at short range and 65% at long range, with parameters fitted to molecules."], "in_general": "CAM-B3LYP (Yanai et al., 2004) and LC-ωPBE (Vydrov and Scuseria, 2006) lack a crystal's screening. Spin–orbit coupling and zero-point motion are left out. Allowing for those, in our tests CAM-B3LYP's gaps were 1 to 3 eV too wide in semiconductors and main-group oxides, and LC-ωPBE's 4 to 5, reaching 5 and 7 with partly filled d shells. CAM-B3LYP was within about 1 eV in alkali halides and alkaline-earth fluorides. The DFT code gives the levels and the moments. Our own scripts find the band edges, taking levels between the k-mesh's points from a like hybrid of shorter range."}, "notes": ["The DFT code calculated the crystal as relaxed in r²SCAN, with no atom moved, in CAM-B3LYP, which has 19% exact exchange at short range and 65% at long range, with parameters fitted to molecules."], "structure": {"cell": {"a": 4.594}, "sites": [["Na", "4a", 0, 0, 0], ["F", "4b", 0.5, 0.5, 0.5]], "relaxed_in": "r²SCAN", "starting_structure": "a measured one from the Crystallography Open Database"}, "values": {"band_gap_by_CAM-B3LYP_in_eV": 11.83}, "notes_on_the_results": {"notes": ["Band gap (CAM-B3LYP): 11.83 eV, direct, at Γ. r²SCAN's own gap is 7.28 eV, and direct."]}, "run_times": {"this_calculation": ["CAM-B3LYP single point (2 atoms, 6×6×6 k-mesh): 2 s on 16 vCPUs (Intel Xeon)."]}}